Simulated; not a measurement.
{"formula": "CaAu4Sn5", "space_group": "Immm", "property": "orbital make-up of the electronic states", "method": {"name": "r²SCAN, with Löwdin's projections of the states", "program": "our DFT code", "known_error": "In our tests on 61 crystals, our DFT code and VASP agreed within 0.05 eV on a centre and 1 point on a share nine times in ten, but another choice of orbitals often changes a share by 10 to 60% of itself, and typically moves a centre by 0.1 eV, or by 0.3 for an early metal's d and 0.7 for a metal's p."}, "notes": ["Our DFT code projects the states on free atoms' orbitals, made orthogonal by Löwdin's method, and our own script averages over energy, so counts and shares are approximate.", "A shell's centre is the mean energy of the middle 80% of its filled states, over all its element's atoms, and its marks are the means around their 10% and 90% points. Its count includes its share of the bonds, so a formally empty shell has one too.", "Energies are from the Fermi level, and states are counted down to −12 eV, or −17 for Sn 5s and Sn 5p. A shell may have gaps between its marks, so its centre is a mean and needn't be a level. Weight in a distant band can pull a mark far out, and the centre too.", "Densities of states are of both spins, and are converged to about 5%, except beside narrow peaks and in dips. Those at the Fermi level are averaged over about 0.1 eV, so beside a steep edge they take in its tail.", "The rest of the states lies in shells that aren't named, such as most elements' outer s, or in no orbital, as between the atoms. Most metals' empty p shells aren't projected on, so their neighbours' counts and shares take in part of that weight.", "The empty d shell of Ca is projected on for the shares, and not for the counts.", "The d shell of Ca is wide enough to take in part of the neighbours' states, so its weight at the Fermi level can be too high.", "These states are calculated without spin–orbit coupling, which would split Au 5d and Sn 5p."], "values": {"filled_shells": {"Au 5d": {"electrons_per_atom": 9.6, "centre_eV": -5.16, "lower_mark_eV": -6.2, "upper_mark_eV": -4.0}, "Sn 5s": {"electrons_per_atom": 1.7, "centre_eV": -7.19, "lower_mark_eV": -9.8, "upper_mark_eV": -2.0}, "Sn 5p": {"electrons_per_atom": 2.7, "centre_eV": -3.18, "lower_mark_eV": -6.9, "upper_mark_eV": -0.5}}, "states_at_the_fermi_level_per_eV_per_atom": 0.39, "mean_states_per_eV_per_atom_in_ranges_from_the_fermi_level": {"−1.5 to 0 eV": 0.43, "−0.3 to 0 eV": 0.44, "0 to 0.3 eV": 0.39, "0 to 1.5 eV": 0.39}, "shares_at_the_fermi_level_percent": {"Sn 5p": 62, "Sn 5s": 8, "Ca 3d": 8, "Au 5d": 8, "the rest": 14}, "states_at_the_fermi_level_per_eV_per_atom_of_its_element": {"Ca 3d": 0.32, "Au 5d": 0.08, "Sn 5s": 0.066, "Sn 5p": 0.49}}, "structure": {"cell": {"a": 4.401, "b": 7.705, "c": 15.262}, "sites": [["Ca", "2a", 0, 0, 0], ["Au", "4h", 0, 0.21, 0.5], ["Au", "4i", 0, 0, 0.2159], ["Sn", "2d", 0.5, 0, 0.5], ["Sn", "8l", 0, 0.2909, 0.3283]], "relaxed_in": "r²SCAN", "starting_structure": "a calculated one from the Alexandria database"}, "ground_state": {"method": "r²SCAN", "program": "our DFT code", "energy_above_hull_meV_per_atom": 61, "magnetic_order": "none"}, "notes_on_the_results": {"notes": ["Within 1.5 eV of the Fermi level the density of states, per eV and atom and averaged over about 0.1 eV, is highest (0.51) at −1.20 eV. Within 1.5 eV of the Fermi level it is lowest (0.28) at +1.35 eV.", "The remaining notes are on the crystal's structure and ground state.", "The crystal's relaxation began in space group C2/m with 10 atoms in the primitive cell, and ended within 0.03 Å of the higher symmetry of space group Immm."]}, "run_times": {"this_property": ["Our DFT code, r²SCAN single point with density of states, 2 runs (10 atoms, 405 k-points, 2,560-point k-mesh for the density of states): 77 s to 2.2 min each on 16 vCPUs.", "Of these, the runs added for the analysis of the shells (methods run: r²SCAN) used 35 vCPU-minutes.", "Of these, the runs added for the analysis of the Fermi level (methods run: r²SCAN) used 21 vCPU-minutes.", "A calculation may also rest on runs that weren't added for it."]}}